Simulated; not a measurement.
{"formula": "La3CuAg", "space_group": "Cmcm", "property": "electric field gradients and quadrupole couplings", "method": {"name": "r²SCAN", "program": "dft", "known_error": "In our tests on 74 crystals, none a known magnet or with a U, 83 quadrupole couplings lay typically 10% from the measured ones, but small ones can be far off, and in four salts with nearly degenerate d orbitals Fe's Mössbauer splittings were mostly 1.6 to 3 times too large."}, "notes": ["The gradients are for atoms at rest. Vzz is the tensor's principal value of largest size. A coupling is the size of eQVzz/h, for the isotope's tabulated quadrupole moment Q (Stone, IAEA, INDC(NDS)-0833, 2021). A site's number counts its element's sites in the structure's order.", "At La1, La2, La3 and Ag, a coarser mesh of k-points may change the gradient by up to a quarter, or by 0.04 × 10²¹ V/m² where it is small.", "The gradients are those of the magnetic state, whose order, uneven filling of the orbitals or slight distortion can give a site a gradient or an asymmetry that the structure's symmetry forbids. Where it makes a site's atoms differ, the largest is given. An NQR line leaves out the hyperfine field of that order, which would split it.", "The remaining notes are on the crystal's structure and ground state.", "r²SCAN can give a metal moments that are too large, or that the real one lacks, and can choose the wrong order."], "caution": "Some of these results are doubtful; see the notes after them.", "structure": {"cell": {"a": 5.339, "b": 20.126, "c": 5.34}, "sites": [["La", "4c", 0, 0.0685, 0.25], ["La", "4c", 0, 0.2493, 0.25], ["La", "4c", 0, 0.4301, 0.25], ["Cu", "4c", 0, 0.8443, 0.25], ["Ag", "4c", 0, 0.6576, 0.25]], "relaxed_in": "r²SCAN", "starting_structure": "a calculated one from the Alexandria database"}, "values": {"sites": {"La1": {"Vzz_1e21_V_per_m2": 2.86, "asymmetry": 0.21, "isotope": "139La", "quadrupole_coupling_size_MHz": 14.2, "highest_NQR_line_MHz": 3.04}, "La2": {"Vzz_1e21_V_per_m2": 2.23, "asymmetry": 0.02, "isotope": "139La", "quadrupole_coupling_size_MHz": 11.1, "highest_NQR_line_MHz": 2.38}, "La3": {"Vzz_1e21_V_per_m2": 2.85, "asymmetry": 0.22, "isotope": "139La", "quadrupole_coupling_size_MHz": 14.2, "highest_NQR_line_MHz": 3.02}, "Cu": {"Vzz_1e21_V_per_m2": -0.9, "asymmetry": 0.05, "Vzz_axis": "along b", "isotope": "63Cu", "quadrupole_coupling_size_MHz": 4.8, "highest_NQR_line_MHz": 2.4}, "Ag": {"Vzz_1e21_V_per_m2": -1.2, "asymmetry": 0.03}}}, "ground_state": {"method": "r²SCAN", "program": "dft", "energy_above_hull_meV_per_atom": 41, "magnetic_order": "antiferromagnetic"}, "notes_on_the_results": {"notes": ["At Cu, a coarser mesh of k-points changes the gradient by 6%.", "By Löwdin's projections, Cu's d orbitals hold 9.71 electrons, and dxy + dx²−y² − (dxz + dyz)/2 − dz² is −0.01, with z along the axis of Vzz. These counts move charge from anions to cations, so they compare only between sites with like neighbours, and to about 0.03 electron. A positive imbalance makes Vzz more positive, but uneven p orbitals, which aren't counted, often outweigh it."]}, "run_times": {"this_property": ["r²SCAN single point with electric field gradients, 2 runs (20 atoms, spin-polarised): 2.1 min (160 k-points) and 4.3 min (324 k-points) on 16 vCPUs (Intel Xeon).", "r²SCAN single point (20 atoms, 160 k-points, spin-polarised): 2.8 min on 16 vCPUs (Intel Xeon).", "Together these used 2.5 vCPU-hours."]}}